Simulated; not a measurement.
{"formula": "BaCuTe2Se4", "space_group": "I-42m", "property": "Bader charges", "method": {"name": "r²SCAN+rVV10, with Bader's analysis of the density", "program": "our DFT code", "known_error": "In our tests on over 100 crystals, our DFT code's and VASP's mean charges of an element differed by 0.01 e in the median, and by about 0.3 e at most, in perchlorates, where our DFT code's match a calculation with all the electrons."}, "notes": ["A Bader charge is not an oxidation state: in a salt it's usually smaller, and in an alloy it also counts how the atoms share the space.", "Our own script averages the atoms' charges, and gives any maximum of the density on a bond between two like atoms of a non-metal or metalloid to those atoms.", "Electrons between the atoms, as in an electride, count as an atom's unless the density has a maximum there.", "The values leave out spin–orbit coupling."], "values": {"mean_charges_e": {"Ba": 1.48, "Cu": 0.44, "Te": 0.34, "Se": -0.65}, "mean_basin_volumes_Å3": {"Ba": 27.0, "Cu": 14.7, "Te": 29.9, "Se": 29.1}}, "structure": {"cell": {"a": 7.4, "c": 7.96}, "sites": [["Ba", "2a", 0, 0, 0], ["Cu", "2b", 0, 0, 0.5], ["Te", "4d", 0, 0.5, 0.25], ["Se", "8i", 0.1973, 0.1973, 0.3441]], "relaxed_in": "r²SCAN+rVV10", "starting_structure": "a calculated one from the Alexandria database"}, "ground_state": {"method": "r²SCAN+rVV10", "program": "our DFT code", "energy_above_hull_meV_per_atom": 50, "magnetic_order": "none"}, "run_times": {"this_property": ["Our DFT code, r²SCAN+rVV10 single point with Bader charges (8 atoms, 384 k-points): 40 s on 4 vCPUs (AMD EPYC)."]}}